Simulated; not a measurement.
{"formula": "K2HfBr6", "space_group": "P2_1/c", "property": "electric field gradients and quadrupole couplings", "method": {"name": "r²SCAN+rVV10", "program": "dft", "known_error": "In our tests on 74 crystals, 83 quadrupole couplings of various elements lay typically 10% from the measured ones, and within 25% four times in five, though small ones can be far off."}, "notes": ["The gradients are for atoms at rest. Vzz is the tensor's principal value of largest size. A coupling is the size of eQVzz/h, for the isotope's tabulated quadrupole moment Q (Stone, IAEA, INDC(NDS)-0833, 2021). A site's number counts its element's sites in the structure's order.", "Spin–orbit coupling is left out, which can move the gradients at and beside Hf. In our tests it moved some heavy elements' by next to nothing, and Bi's in Bi₂Se₃ by over half.", "The remaining notes are on the crystal's structure and ground state.", "The gap of a halide in r²SCAN+rVV10 is typically 25 to 35% too narrow, by our tests.", "With spin–orbit coupling a gap in r²SCAN+rVV10 is usually too narrow, so it needn't be nearer the real one than the gap without."], "caution": "Some of these results are doubtful; see the notes after them.", "values": {"sites": {"K": {"Vzz_1e21_V_per_m2": -0.49, "asymmetry": 0.92, "isotope": "39K", "quadrupole_coupling_size_MHz": 0.72, "highest_NQR_line_MHz": 0.408}, "Hf": {"Vzz_1e21_V_per_m2": -2.03, "asymmetry": 0.64, "isotope": "177Hf", "quadrupole_coupling_size_MHz": 165, "highest_NQR_line_MHz": 33.8}, "Br1": {"Vzz_1e21_V_per_m2": 12.8, "asymmetry": 0.13, "Vzz_axis": "towards a neighbouring Hf", "isotope": "79Br", "quadrupole_coupling_size_MHz": 95.3, "highest_NQR_line_MHz": 47.8}, "Br2": {"Vzz_1e21_V_per_m2": 13.7, "asymmetry": 0.29, "Vzz_axis": "towards a neighbouring Hf", "isotope": "79Br", "quadrupole_coupling_size_MHz": 102, "highest_NQR_line_MHz": 51.9}, "Br3": {"Vzz_1e21_V_per_m2": 13.0, "asymmetry": 0.22, "Vzz_axis": "towards a neighbouring Hf", "isotope": "79Br", "quadrupole_coupling_size_MHz": 97.0, "highest_NQR_line_MHz": 48.9}}}, "structure": {"cell": {"a": 7.289, "b": 7.616, "c": 12.62, "beta": 124.66}, "sites": [["K", "4e", 0.2724, 0.0694, 0.7505], ["Hf", "2a", 0, 0, 0], ["Br", "4e", 0.1728, 0.0068, 0.2462], ["Br", "4e", 0.2257, 0.7138, 0.0335], ["Br", "4e", 0.3299, 0.1927, 0.0381]], "relaxed_in": "r²SCAN+rVV10", "starting_structure": "a calculated one from the Alexandria database"}, "ground_state": {"method": "r²SCAN+rVV10", "program": "dft", "energy_above_hull_meV_per_atom": 0, "magnetic_order": "none"}, "notes_on_the_results": {"notes": ["By Löwdin's projections, Br1's p orbital along the axis of Vzz holds 1.73 electrons, and the two across it 1.87 each on average; Br2's p orbital along the axis of Vzz holds 1.73 electrons, and the two across it 1.87 each on average; Br3's p orbital along the axis of Vzz holds 1.73 electrons, and the two across it 1.87 each on average. These counts move charge from anions to cations, so they compare only between sites with like neighbours, and to about 0.03 electron. In our tests an imbalance of under 0.2 electron followed the gradient poorly.", "Where the asymmetry is near 1, Vzz's sign and axis say little.", "The remaining notes are on the crystal's structure and ground state.", "An estimate puts this formula's other structure higher. It rests on a stored DFT result in the DFT code's r²SCAN, shifted by a fit to the scale of the DFT code's r²SCAN+rVV10. Only the shift depends on a structure that a learned potential relaxed."]}, "run_times": {"this_property": ["r²SCAN+rVV10 single point with electric field gradients (18 atoms, 72 k-points): 20 s on 16 vCPUs (Intel Xeon).", "r²SCAN+rVV10 single point (18 atoms, 72 k-points): 32 s on 16 vCPUs (Intel Xeon).", "Together these used 14 vCPU-minutes."]}}